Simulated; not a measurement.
{"formula": "Ag2Sc2TiS6", "space_group": "P-31m", "property": "lattice thermal conductivity", "of": {"temperature_K": 600}, "method": {"name": "the phonons' Boltzmann equation with three-phonon, four-phonon and isotope scattering, and wave-like tunnelling between branches, on forces from r²SCAN", "program": "The DFT code, phono3py 4.13 and FourPhonon 1.3, with our own scripts for the force constants", "known_error": "In our tests near 300 K, some in PBEsol, crystals that were too anharmonic for this method or had imaginary modes came out at 0.3 to 4 times the measured value."}, "notes": ["The crystal is taken as perfectly ordered, and any mixing of its elements on one kind of site, as in a solid solution, would usually lower the conductivity, and greatly if their masses differ widely.", "Wavevectors q are in the reciprocal axes of the conventional cell.", "The remaining notes are on the crystal's structure and ground state.", "r²SCAN puts Cu's and Ag's filled d levels too high, so such a compound's gap is typically 0.6 to 1.1 eV too narrow, and can close."], "caution": "Some of these results are doubtful; see the notes after them.", "structure": {"cell": {"a": 6.267, "c": 6.348}, "sites": [["Ag", "2c", "1/3", "2/3", 0], ["Sc", "2d", "1/3", "2/3", 0.5], ["Ti", "1b", 0, 0, 0.5], ["S", "6k", 0.3187, 0, 0.2746]], "relaxed_in": "r²SCAN", "starting_structure": "a calculated one from the Alexandria database"}, "values": {"conductivity_W_per_m_K": null}, "ground_state": {"method": "r²SCAN", "program": "dft", "energy_above_hull_meV_per_atom": 18, "magnetic_order": "none"}, "notes_on_the_results": {"notes": ["The conductivity isn't settled, since at 600 K the calculated widths of its phonons are on average 20.0% of their frequencies, counting none as over 100%, and we trust this perturbation theory only up to 8%. Without four-phonon scattering, whose calculated rates are unsure once they are so high, the mean width would be 10.2%. The fitted force constants give no imaginary phonon.", "The solution itself came to 0.73 W/(m K), as a mean over directions. That and the figures below may be far off, and count as no values. In our tests, crystals that were too anharmonic mostly came out at 0.4 to 0.9 times their measured conductivities, but CuI at 4 times. The force constants were fitted to the forces in 92 randomly displaced supercells, with Born charges found by perturbation theory with r²SCAN.", "By direction, the solution came to 0.90 W/(m K) in the plane of a and b, and 0.41 along c.", "The heat capacity is 2.06 MJ/(m³ K). In displacements as large as classical thermal motion's, the cubic forces are 28% of the harmonic ones. The strongest bonds set that figure, which says little of a loosely held atom. Over all the modes, most of which carry little heat, the phonons' widths are on average 20.0% of their frequencies, and would be 10.2% without four-phonon scattering. Four-phonon collisions make 34% of the scattering of those that carry the heat.", "Half of the heat is carried by phonons below 151 cm⁻¹, and nine tenths below 310, in a spectrum that reaches 390. Half is carried by free paths of over 0.71 nm, in modes that hold 5.7% of the heat capacity. Half is carried by phonons that are faster than 2.4 km/s, and half by those that live longer than 0.28 ps. These medians follow whichever modes still carry the heat, so more scattering can raise them. Those figures are of the mean over directions. In the worst one, half of the heat is carried by modes that hold 0.54% of the heat capacity, and the carriers' velocities have a median component that way of 2.0 km/s, and their lifetimes a median of 0.32 ps. In the best, those are 3.7%, 2.0 km/s and 0.27 ps.", "By frequency, in steps of 50 cm⁻¹ from zero, the shares of the heat are 15, 15, 19, 23, 6, 9 and 11%, with 2% above 350. By branch, counted from the lowest at each wavevector, the first 6 carry 5, 5, 5, 1, 4 and 3%, and the other 27 together 78%.", "These are the 8 modes with the largest shares of the heat on this mesh of 729 wavevectors, each with its number of equivalent wavevectors, its frequency, speed and lifetime, and their joint share: branch 3 at q = (0, 0, 1/9), ×2, 28 cm⁻¹, 4.7 km/s, 5.5 ps, 3.5%; branch 1 at q = (1/9, 0, 1/9), ×12, 21 cm⁻¹, 2.3 km/s, 2.9 ps, 2.3%; branch 2 at q = (1/9, 0, 0), ×6, 20 cm⁻¹, 2.3 km/s, 3.6 ps, 1.9%; branch 2 at q = (1/9, 0, 1/9), ×12, 24 cm⁻¹, 2.4 km/s, 2.1 ps, 1.9%; branch 10 at q = (1/3, 0, 1/9), ×12, 132 cm⁻¹, 4.8 km/s, 0.43 ps, 1.1%; branch 8 at q = (2/9, 0, 1/9), ×12, 95 cm⁻¹, 5.3 km/s, 0.24 ps, 0.8%; branch 3 at q = (1/9, 0, 1/9), ×12, 37 cm⁻¹, 2.7 km/s, 0.70 ps, 0.8%; branch 27 at q = (1/9, 0, 1/9), ×12, 288 cm⁻¹, 4.7 km/s, 0.30 ps, 0.7%. The modes nearest Γ also stand for the longer waves that the mesh misses, so their shares, and those of the lowest frequencies, depend on the mesh. The four-phonon rates are sampled at random, so the lifetime and share of a mode that is scattered mostly that way can be far off.", "It would be 29% higher without four-phonon scattering, the same with one isotope of each element, and the same by relaxation times, which treat every collision as resisting the flow. Tunnelling between modes gives 57% of it, or 0.42 W/(m K), which is left out of the shares of the heat above. In grains of 100 nm, whose walls scatter every phonon, it is 0.73 W/(m K), or 100% as much. That includes 0.42 W/(m K) of tunnelling, which was calculated again with the walls' scattering added to the modes' widths. Of the heat in those grains, tunnelling aside, half is carried below 152 cm⁻¹ and nine tenths below 310, and the lowest three branches carry 13%. With tunnelling, the conductivity within such a grain is 0.89 W/(m K) along a, 0.89 along b and 0.40 along c. Tunnelling isn't calculated again for the mean values without four-phonon scattering and with one isotope of each element, but is held at 0.42 W/(m K).", "By the fitted force constants, the lowest optical mode at Γ is 48 cm⁻¹, moving the atoms mostly perpendicular to c, with 60% of its kinetic energy on Ag, 21% on S and 15% on Sc; and the lowest mode of the waves that double the cell, at A, is 29 cm⁻¹, moving the atoms mostly perpendicular to c, with 40% of its kinetic energy on S, 25% on Ag, 21% on Sc and 14% on Ti. Under 40 cm⁻¹ the fit can be off by tens of cm⁻¹, and can hide a weak instability. A mode can be low because its atoms are heavy, so these shares needn't show which atom is held most loosely.", "At 600 K its phonons are strongly damped. Heat then also shifts their frequencies, which is left out, and can change the value by a third or more.", "A separate calculation of its harmonic spectrum, by frozen waves, found no imaginary mode at its own wavevectors."]}, "run_times": {"this_property": ["Drawing of randomly displaced supercells: 1 s on 4 vCPUs (AMD EPYC).", "r²SCAN single point, 66 runs: from 8 s (55 atoms, 2×2×2 k-mesh) to 27 s (55 atoms, 18 k-points) on 16 vCPUs, summing to 14 min.", "r²SCAN single point, 30 runs: from 19 s (33 atoms, 2×2×2 k-mesh) to 30 s (33 atoms, 12 k-points) on 4 vCPUs (AMD EPYC), summing to 11 min.", "r²SCAN DFPT permittivity and Born charges with their ground state (11 atoms, 5×5×5 k-mesh, further k-points of its own for the field's response): 27 s on 16 vCPUs (AMD EPYC).", "phono3py and FourPhonon, phonon Boltzmann transport with three-phonon scattering and randomly sampled four-phonon processes, after a fit of force constants to given forces (11 atoms, 729 three-phonon q-points): 5.5 min on 16 vCPUs (AMD EPYC).", "Together these used 6.1 vCPU-hours."]}}